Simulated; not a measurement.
{"formula": "MgMoF5", "space_group": "C2/c", "property": "band gap", "method": {"name": "HSE06, without phonons or spin–orbit coupling", "program": "dft", "known_error": "In our one test on a magnet of a 4d or 5d metal HSE06's gap was about 2 eV wider than the measured one, and in 44 magnetic insulators of 3d metals it missed by 0.7 eV on average."}, "notes": ["Excitations within a partly filled d shell can absorb light far below this gap.", "An atomic sphere holds only a third to three quarters of a 4d or 5d ion's spin.", "Coordinates of k are in the reciprocal axes of the conventional cell.", "The remaining notes are on the crystal's structure and ground state.", "The gap in r²SCAN+U may be too narrow, but a U on Mo or W can also open a gap in a crystal that is really a metal.", "r²SCAN+U can choose the wrong magnetic order, or give one to a crystal that really has none."], "caution": "The crystal's structure or ground state is in some doubt; see the notes after the results.", "structure": {"cell": {"a": 8.637, "b": 6.405, "c": 7.533, "beta": 115.15}, "sites": [["Mg", "4e", 0, 0.4783, 0.25], ["Mo", "4a", 0, 0, 0], ["F", "4e", 0, 0.1427, 0.25], ["F", "8f", 0.0198, 0.3112, 0.9488], ["F", "8f", 0.243, 0.4543, 0.3557]], "relaxed_in": "r²SCAN+U (U = 2.7 eV on Mo)", "starting_structure": "a calculated one from the Alexandria database"}, "values": {"band_gap_eV": 3.97, "gap_type": "indirect", "valence_top_at": "zone-boundary point k = (1, 0, −0.5)", "conduction_bottom_at": "Γ", "least_direct_gap_eV": 4.02, "least_direct_gap_at": "zone-boundary point k = (1, 0, 0)", "sizes_of_the_largest_moments_within_atomic_spheres_μB": {"Mo": 1.71}}, "ground_state": {"method": "r²SCAN+U", "program": "dft", "energy_above_hull_meV_per_atom": 69, "band_gap_eV": 4.27, "magnetic_order": "antiferromagnetic"}, "notes_on_the_results": {"notes": ["The remaining notes are on the crystal's structure and ground state.", "In rougher runs, whose k-points may differ, another magnetic order lies only 2.4 meV per Mo above the one that is given, and has a gap in r²SCAN+U that is about 0.3 eV narrower."]}, "run_times": {"this_property": ["HSE06 single point with band energies (14 atoms, 45 k-points, bands at 8 k-points, spin-polarised): 32 s on 16 vCPUs (AMD EPYC).", "PBEsol+U single point (14 atoms, 16 k-points, spin-polarised): 9 s on 4 vCPUs (AMD EPYC).", "HSE06 single point (14 atoms, 45 k-points, spin-polarised): 34 s on 16 vCPUs (AMD EPYC).", "Together these used 18 vCPU-minutes."]}}